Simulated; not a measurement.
{"material": "amorphous Sb₂₉S₃₈Se₃₃", "nominal_atomic_percent": {"S": 38.0, "Sb": 29.0, "Se": 33.0}, "how_its_cells_were_made": "A learned potential (a NEP) cooled 6 melts of about 100 atoms (starting temperature 1200 K) at 0.7 K/ps, under 0.3 GPa, and another, PET-MAD, annealed them. VASP, in r²SCAN+rVV10 without spin, then relaxed each glass's atoms and volume at 0 K. The melts were cooled under a load, which was chosen to bring six trial glasses near their measured densities. So fast a quench leaves more disorder than a real glass has, and the composition may really crystallise or unmix.", "cell": "Number 5 of 6. One cell's values scatter about the glass's.", "atoms_in_the_cell": {"S": 37, "Sb": 28, "Se": 32}, "structure": {"method": "A learned potential's quench, last relaxed in r²SCAN+rVV10 by our DFT code.", "cubic_cell_side_angstrom": 13.992, "positions_angstrom": {"S": [[2.8, 12.99, 6.19], [10.32, 5.93, 2.02], [6.53, 11.16, 2.02], [10.88, 10.98, 10.9], [9.67, 5.49, 12.48], [2.76, 6.22, 12.71], [4.93, 8.51, 0.59], [11.46, 8.18, 13.28], [8.42, 8.42, 0.44], [10.0, 0.58, 3.21], [4.49, 12.61, 13.08], [11.02, 5.28, 7.24], [7.37, 4.05, 9.65], [12.95, 7.32, 4.24], [13.24, 10.15, 8.52], [8.92, 9.02, 3.92], [12.5, 13.67, 9.21], [9.32, 3.44, 4.79], [1.58, 2.09, 9.93], [13.22, 10.48, 2.41], [7.97, 11.07, 9.01], [7.02, 11.71, 5.68], [7.55, 5.95, 6.66], [4.02, 5.94, 4.89], [13.22, 7.23, 13.73], [1.65, 8.61, 10.08], [13.66, 13.7, 4.22], [13.06, 0.11, 0.87], [9.7, 8.78, 7.97], [5.38, 13.79, 0.49], [13.27, 3.39, 4.99], [13.67, 3.97, 12.25], [4.56, 1.89, 8.55], [2.28, 1.51, 13.37], [6.83, 7.71, 9.65], [3.48, 2.82, 10.07], [10.83, 12.0, 4.99]], "Sb": [[4.33, 6.06, 0.72], [2.05, 13.0, 13.51], [10.54, 8.41, 1.88], [1.45, 6.77, 4.63], [9.62, 5.89, 5.29], [8.26, 5.79, 0.53], [8.79, 9.26, 10.6], [13.03, 9.41, 10.94], [4.67, 1.99, 13.58], [0.85, 0.89, 2.38], [10.35, 3.0, 2.63], [2.9, 9.41, 1.81], [6.15, 12.01, 10.48], [11.95, 7.63, 7.58], [5.17, 11.54, 4.04], [10.82, 0.37, 5.56], [11.19, 11.52, 8.52], [11.99, 12.65, 2.7], [0.09, 1.59, 6.59], [13.28, 9.71, 4.76], [1.42, 6.19, 9.63], [6.54, 0.04, 6.36], [6.33, 3.13, 3.42], [8.61, 3.43, 11.65], [8.67, 6.05, 8.87], [3.4, 8.46, 11.91], [6.72, 9.13, 7.6], [6.96, 8.79, 2.58]], "Se": [[4.39, 10.02, 8.44], [9.36, 13.91, 12.21], [6.96, 10.45, 12.27], [12.2, 2.37, 11.95], [8.04, 2.97, 1.26], [8.87, 0.58, 7.28], [6.21, 5.62, 12.92], [2.48, 1.18, 5.6], [0.54, 6.44, 7.2], [4.05, 7.86, 7.42], [8.7, 13.01, 0.36], [1.7, 7.12, 2.0], [2.36, 12.78, 2.06], [10.38, 11.54, 0.79], [13.07, 5.06, 0.11], [1.74, 9.81, 13.45], [1.99, 12.43, 9.71], [12.22, 7.04, 10.11], [0.59, 3.4, 8.42], [13.85, 13.04, 10.78], [7.33, 0.33, 11.16], [3.99, 6.19, 9.05], [1.31, 12.08, 7.47], [10.73, 2.94, 10.21], [6.59, 0.55, 3.81], [5.01, 8.94, 4.35], [6.77, 6.13, 2.77], [1.85, 9.4, 5.1], [5.44, 3.42, 7.24], [0.9, 4.21, 3.78], [4.18, 2.96, 1.96], [3.84, 3.82, 5.38]]}}, "density": {"method": "The volume that VASP's r²SCAN+rVV10 gave after the learned potential's quench.", "known_error": "It was about 4% under the measured density in 32 chalcogenide glasses and films.", "g_per_cm3": 4.32}, "thermal_conductivity": {"method": "Calculated by the harmonic theory of Allen and Feldman, in r²SCAN+rVV10 without spin, by our plane-wave PAW DFT code. That relaxed the cell's atoms again at its volume, to 0.003 eV/Å, and found its force constants by perturbation theory, at 300 eV and Γ. They were interpolated to 4×4×4 wavevectors. The long-ranged forces of the Born charges are left out in this cell, where the filled and empty levels at that k-point, which may be a defect's, lie within 0.5 eV, and the levels there are smeared by 0.05 eV. A mode's diffusivity sums its couplings to the others by the heat flux, and we gave that sum's delta function a Gaussian's standard deviation of 0.45 meV, which is four spacings of the lower half of the modes. The modes have Bose–Einstein statistics, and the structure is frozen at every temperature. Anharmonicity, the long free paths of sound waves, any electrons' heat and a film's interfaces are left out.", "known_error": "It usually reads low, and it failed its check on changes. For about 35 chalcogenide glasses and films at room temperature, it gave a median of about 0.75 of the measured value, and 0.6 to 1.15 for eight in ten. Most bulk selenides read about 0.7, as did Ge₂Sb₂Te₅, the best-measured film, while one laboratory's films and two Te-rich glasses mostly read high. It followed the changes among bulk Ge–Ga–Se glasses, but among like tellurides it did worse than assuming none. Other temperatures are unchecked, and many such glasses soften or crystallise below 600 K.", "at_300_k_w_per_m_k": 0.155, "along_x_y_and_z_at_300_k_w_per_m_k": [0.162, 0.168, 0.137], "by_temperature_w_per_m_k": {"100 K": 0.137, "150 K": 0.147, "200 K": 0.152, "250 K": 0.154, "300 K": 0.155, "400 K": 0.157, "500 K": 0.157, "600 K": 0.158}}, "run_times": ["r²SCAN+rVV10 relaxation, perturbation theory and Allen–Feldman sums in our DFT code (97 atoms): 891 s on 16 vCPUs (AMD EPYC)."]}